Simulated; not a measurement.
{"formula": "C12H8AgF6N6P", "space_group": "P-1", "property": "spin–orbit splittings at the band edges", "method": {"name": "r²SCAN with spin–orbit coupling", "program": "dft", "known_error": "In our tests on 11 semiconductors with no atom heavier than tellurium, r²SCAN's split-off energies were typically 5% under the measured ones (in Carrier and Wei, arXiv:cond-mat/0403409), while its gaps are usually too narrow, and its spin splittings have had only one test against measurement (Sakano et al., arXiv:1205.3005)."}, "notes": ["The bands, and so the gap, were made self-consistent with spin–orbit coupling, with no atom moved.", "The crystal has an inversion, which with time reversal keeps every level twofold, so no band's spins are split.", "Coordinates of k are in the reciprocal axes of the conventional cell.", "The remaining notes are on the crystal's structure and ground state.", "r²SCAN+rVV10 puts Cu's and Ag's filled d levels too high, so such a compound's gap is typically 0.6 to 1.1 eV too narrow, and can close."], "structure": {"cell": {"a": 7.39, "b": 7.347, "c": 7.712, "alpha": 64.16, "beta": 75.63, "gamma": 85.45}, "sites": [["Ag", "1a", 0, 0, 0], ["C", "2i", 0.1434, 0.6202, 0.9255], ["C", "2i", 0.3077, 0.7584, 0.8454], ["C", "2i", 0.3695, 0.1552, 0.313], ["C", "2i", 0.396, 0.9768, 0.291], ["C", "2i", 0.4271, 0.0614, 0.7988], ["C", "2i", 0.4801, 0.7094, 0.7564], ["P", "1g", 0, 0.5, 0.5], ["N", "2i", 0.0263, 0.3007, 0.0509], ["N", "2i", 0.1734, 0.4246, 0.9731], ["N", "2i", 0.282, 0.9321, 0.8656], ["H", "2i", 0.2338, 0.1891, 0.3831], ["H", "2i", 0.2823, 0.8682, 0.3414], ["H", "2i", 0.3994, 0.1984, 0.8201], ["H", "2i", 0.5048, 0.4313, 0.2582], ["F", "2i", 0.0448, 0.6635, 0.5733], ["F", "2i", 0.1433, 0.3469, 0.6173], ["F", "2i", 0.1695, 0.5977, 0.304]], "relaxed_in": "r²SCAN+rVV10", "starting_structure": "a measured one from the Crystallography Open Database"}, "values": {"r²SCAN_gap_without_the_coupling_eV": 0.53, "r²SCAN_gap_with_the_coupling_eV": 0.52, "valence_top_at": "near k = (0.5, 0, 0.42)", "conduction_bottom_at": "Γ", "valence_spin_splitting_meV": 0, "valence_spin_splitting_coefficient_α_eV_Å": 0, "conduction_spin_splitting_meV": 0, "conduction_spin_splitting_coefficient_α_eV_Å": 0}, "ground_state": {"method": "r²SCAN+rVV10", "program": "dft", "energy_above_hull_meV_per_atom": 275, "magnetic_order": "none"}, "notes_on_the_results": {"notes": ["Without the coupling, neither edge is a threefold level that lies clear of the other bands, so no split-off energy is given."]}, "run_times": {"this_property": ["r²SCAN single point, 2 runs (34 atoms): 7 s (3×3×3 k-mesh) and 18 s (120 k-points) on 16 vCPUs (AMD EPYC).", "r²SCAN single point with band energies, 2 runs (34 atoms, 80 k-points): 16 s (bands at 77 k-points) and 29 s (bands at 202 k-points) on 16 vCPUs (AMD EPYC).", "r²SCAN+SOC single point with band energies (34 atoms, 48 k-points, with a search for the band edges over many further k-points): 25 s on 16 vCPUs (AMD EPYC).", "Together these used 25 vCPU-minutes."]}}